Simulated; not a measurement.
{"series": "The ions of WClX2, in the gas", "what_changes": "the ligand X", "about": "These values are gathered from the members' own records, and the series may have further members that aren't given here. A pair of members is compared in the methods that have both. The methods disagree on it if two put it in opposite orders, each by more than any stated margin, and it's otherwise too close to tell if one is within that margin. Signs are counted likewise. A percentage is null where the mean size is within the margin. Agreement between methods doesn't show that they're right.", "quantities": [{"quantity": "the vertical ionisation energy, in eV", "methods_and_checks": ["Single points in PySCF, in a triple-zeta basis with diffuse functions (quadruple zeta for CCSD(T)), on ωB97X-D3(BJ) structures, with a shared spin–orbit shift and, unless the value is vertical, zero-point energy. A member may never have been made. The check that follows covers only the members that are marked as within it. On 24 measured vertical ionisation energies of transition metals' compounds (d⁰ and d¹⁰ halides and oxides, metallocenes and two carbonyls), ωB97M-V is off by a mean of 0.22 eV (2.3%), which passes the limit of 5% that was set beforehand, as do its trends."], "members": [{"member": "WH2Cl (X = H)", "ωB97M-V": 8.6, "PBE0-D3(BJ)": 8.61, "r²SCAN-D4": 8.57, "B2GP-PLYP-D3(BJ)": 8.53, "CCSD(T)": 8.56}, {"member": "WF2Cl (X = F)", "ωB97M-V": 8.82, "PBE0-D3(BJ)": 8.84, "r²SCAN-D4": 8.65, "B2GP-PLYP-D3(BJ)": 8.73, "CCSD(T)": 8.78}, {"member": "WClBr2 (X = Br)", "ωB97M-V": 8.36, "PBE0-D3(BJ)": 8.23, "r²SCAN-D4": 8.04, "B2GP-PLYP-D3(BJ)": 8.09, "CCSD(T)": 8.2}], "agreement": {"margin": 0.05, "all methods": {"on_each_member's_sign": {"agree": 3, "disagree": 0}, "on_each_pair's_order": {"agree": 3, "disagree": 0}}, "PBE0-D3(BJ) against ωB97M-V": {"on_each_member's_sign": {"agree": 3, "disagree": 0}, "on_each_pair's_order": {"agree": 3, "disagree": 0}, "mean_difference": -0.0333, "mean_absolute_difference_as_percent_of_the_mean_size": 0.6, "mean_absolute_difference_in_changes_between_members_as_percent_of_their_mean_size": 32.6}, "r²SCAN-D4 against ωB97M-V": {"on_each_member's_sign": {"agree": 3, "disagree": 0}, "on_each_pair's_order": {"agree": 3, "disagree": 0}, "mean_difference": -0.173, "mean_absolute_difference_as_percent_of_the_mean_size": 2.0, "mean_absolute_difference_in_changes_between_members_as_percent_of_their_mean_size": 63.0}, "B2GP-PLYP-D3(BJ) against ωB97M-V": {"on_each_member's_sign": {"agree": 3, "disagree": 0}, "on_each_pair's_order": {"agree": 3, "disagree": 0}, "mean_difference": -0.143, "mean_absolute_difference_as_percent_of_the_mean_size": 1.7, "mean_absolute_difference_in_changes_between_members_as_percent_of_their_mean_size": 43.5}, "CCSD(T) against ωB97M-V": {"on_each_member's_sign": {"agree": 3, "disagree": 0}, "on_each_pair's_order": {"agree": 3, "disagree": 0}, "mean_difference": -0.08, "mean_absolute_difference_as_percent_of_the_mean_size": 0.9, "mean_absolute_difference_in_changes_between_members_as_percent_of_their_mean_size": 26.1}}}, {"quantity": "the adiabatic ionisation energy, in eV", "methods_and_checks": ["Single points in PySCF, in a triple-zeta basis with diffuse functions (quadruple zeta for CCSD(T)), on ωB97X-D3(BJ) structures, with a shared spin–orbit shift and, unless the value is vertical, zero-point energy. A member may never have been made. Each ion has the lowest form that any start reached. Other isomers weren't searched for, and may lie lower. The check that follows covers only the members that are marked as within it. On 23 measured adiabatic ionisation energies of transition metals' compounds (small oxides, carbonyls, Cp compounds and three monofluorides), ωB97M-V is off by a mean of 0.22 eV (2.9%), which passes the limit of 5% that was set beforehand, as do its trends."], "members": [{"member": "WH2Cl (X = H)", "ωB97M-V": 8.43, "PBE0-D3(BJ)": 8.44, "r²SCAN-D4": 8.41, "B2GP-PLYP-D3(BJ)": 8.36, "CCSD(T)": 8.43}, {"member": "WF2Cl (X = F)", "note": "The singlet of WF2Cl⁺ lies too close to its triplet to be sure of its spin.", "ωB97M-V": 8.41, "PBE0-D3(BJ)": 8.39, "r²SCAN-D4": 8.25, "B2GP-PLYP-D3(BJ)": 8.33, "CCSD(T)": 8.41}, {"member": "WClBr2 (X = Br)", "note": "The singlet of WClBr2⁺ lies too close to its triplet to be sure of its spin.", "ωB97M-V": 8.15, "PBE0-D3(BJ)": 8.03, "r²SCAN-D4": 7.87, "B2GP-PLYP-D3(BJ)": 7.91, "CCSD(T)": 8.06}], "agreement": {"margin": 0.05, "all methods": {"on_each_member's_sign": {"agree": 3, "disagree": 0}, "on_each_pair's_order": {"agree": 2, "disagree": 0, "too_close_to_tell": 1}}, "PBE0-D3(BJ) against ωB97M-V": {"on_each_member's_sign": {"agree": 3, "disagree": 0}, "on_each_pair's_order": {"agree": 2, "disagree": 0, "too_close_to_tell": 1}, "mean_difference": -0.0433, "mean_absolute_difference_as_percent_of_the_mean_size": 0.6, "mean_absolute_difference_in_changes_between_members_as_percent_of_their_mean_size": 46.4}, "r²SCAN-D4 against ωB97M-V": {"on_each_member's_sign": {"agree": 3, "disagree": 0}, "on_each_pair's_order": {"agree": 2, "disagree": 0, "too_close_to_tell": 1}, "mean_difference": -0.153, "mean_absolute_difference_as_percent_of_the_mean_size": 1.8, "mean_absolute_difference_in_changes_between_members_as_percent_of_their_mean_size": 92.9}, "B2GP-PLYP-D3(BJ) against ωB97M-V": {"on_each_member's_sign": {"agree": 3, "disagree": 0}, "on_each_pair's_order": {"agree": 2, "disagree": 0, "too_close_to_tell": 1}, "mean_difference": -0.13, "mean_absolute_difference_as_percent_of_the_mean_size": 1.6, "mean_absolute_difference_in_changes_between_members_as_percent_of_their_mean_size": 60.7}, "CCSD(T) against ωB97M-V": {"on_each_member's_sign": {"agree": 3, "disagree": 0}, "on_each_pair's_order": {"agree": 2, "disagree": 0, "too_close_to_tell": 1}, "mean_difference": -0.03, "mean_absolute_difference_as_percent_of_the_mean_size": 0.4, "mean_absolute_difference_in_changes_between_members_as_percent_of_their_mean_size": 32.1}}}, {"quantity": "the adiabatic electron affinity, in eV", "methods_and_checks": ["Single points in PySCF, in a triple-zeta basis with diffuse functions (quadruple zeta for CCSD(T)), on ωB97X-D3(BJ) structures, with a shared spin–orbit shift and, unless the value is vertical, zero-point energy. A member may never have been made. Each ion has the lowest form that any start reached. Other isomers weren't searched for, and may lie lower. The check that follows covers only the members that are marked as within it. On 36 measured adiabatic electron affinities of transition metals' compounds (mostly oxides and carbonyls, with only two halides), ωB97M-V is off by a mean of 0.20 eV (9.8%), which passes the limit of 12% that was set beforehand, as do its trends."], "members": [{"member": "WH2Cl (X = H)", "ωB97M-V": 1.52, "PBE0-D3(BJ)": 1.54, "r²SCAN-D4": 1.5, "B2GP-PLYP-D3(BJ)": 1.47, "CCSD(T)": 1.61}, {"member": "WF2Cl (X = F)", "ωB97M-V": 1.35, "PBE0-D3(BJ)": 1.17, "r²SCAN-D4": 1.19, "B2GP-PLYP-D3(BJ)": 1.35, "CCSD(T)": 1.4}, {"member": "WClBr2 (X = Br)", "ωB97M-V": 2.04, "PBE0-D3(BJ)": 1.96, "r²SCAN-D4": 1.89, "B2GP-PLYP-D3(BJ)": 1.9, "CCSD(T)": 2.03}], "agreement": {"margin": 0.05, "all methods": {"on_each_member's_sign": {"agree": 3, "disagree": 0}, "on_each_pair's_order": {"agree": 3, "disagree": 0}}, "PBE0-D3(BJ) against ωB97M-V": {"on_each_member's_sign": {"agree": 3, "disagree": 0}, "on_each_pair's_order": {"agree": 3, "disagree": 0}, "mean_difference": -0.08, "mean_absolute_difference_as_percent_of_the_mean_size": 5.7, "mean_absolute_difference_in_changes_between_members_as_percent_of_their_mean_size": 29.0}, "r²SCAN-D4 against ωB97M-V": {"on_each_member's_sign": {"agree": 3, "disagree": 0}, "on_each_pair's_order": {"agree": 3, "disagree": 0}, "mean_difference": -0.11, "mean_absolute_difference_as_percent_of_the_mean_size": 6.7, "mean_absolute_difference_in_changes_between_members_as_percent_of_their_mean_size": 20.3}, "B2GP-PLYP-D3(BJ) against ωB97M-V": {"on_each_member's_sign": {"agree": 3, "disagree": 0}, "on_each_pair's_order": {"agree": 3, "disagree": 0}, "mean_difference": -0.0633, "mean_absolute_difference_as_percent_of_the_mean_size": 3.9, "mean_absolute_difference_in_changes_between_members_as_percent_of_their_mean_size": 20.3}, "CCSD(T) against ωB97M-V": {"on_each_member's_sign": {"agree": 3, "disagree": 0}, "on_each_pair's_order": {"agree": 3, "disagree": 0}, "mean_difference": 0.0433, "mean_absolute_difference_as_percent_of_the_mean_size": 3.1, "mean_absolute_difference_in_changes_between_members_as_percent_of_their_mean_size": 14.5}}}, {"quantity": "the peak of the total cross section for ionisation by electrons, in Å²", "methods_and_checks": ["The binary-encounter-Bethe (BEB) model, on PySCF's Hartree–Fock orbitals with its threshold moved to DFT's ionisation energy, or on G₀W₀'s levels from ωB97X-D3(BJ). Both have core potentials beyond Ne. On 1 measured peak cross section of a transition metal's compound, BEB on Hartree–Fock's levels is off by 0.30 Å² (2.0%), but that is too few to judge."], "members": [{"member": "WH2Cl (X = H)", "BEB on Hartree–Fock's levels": 9.16, "BEB on G₀W₀'s levels": 10.5}, {"member": "WF2Cl (X = F)", "BEB on Hartree–Fock's levels": 9.03, "BEB on G₀W₀'s levels": 10.7}, {"member": "WClBr2 (X = Br)", "BEB on Hartree–Fock's levels": 15.0, "BEB on G₀W₀'s levels": 17.4}], "agreement": {"BEB on G₀W₀'s levels against BEB on Hartree–Fock's levels": {"on_each_member's_sign": {"agree": 3, "disagree": 0}, "on_each_pair's_order": {"agree": 2, "disagree": 1}, "mean_difference": 1.8, "mean_absolute_difference_as_percent_of_the_mean_size": 16.3, "mean_absolute_difference_in_changes_between_members_as_percent_of_their_mean_size": 17.8}}}, {"quantity": "the mean static electronic polarisability, in Å³", "methods_and_checks": ["ωB97M-V without its VV10 term, in PySCF, with all electrons in x2c-TZVPPall and diffuse functions. The polarisability is the electronic part alone, from the dipole in small static fields. The check that follows covers only the members that are marked as within it. On 16 measured polarisabilities (of hydrides, halides, three metallocenes and OsO4), ωB97M-V is off by a mean of 0.31 Å³ (3.6%), which passes the limit of 6% that was set beforehand, as do its trends."], "members": [{"member": "WH2Cl (X = H)", "ωB97M-V": 9.2}, {"member": "WF2Cl (X = F)", "ωB97M-V": 7.91}, {"member": "WClBr2 (X = Br)", "ωB97M-V": 14.7}]}]}